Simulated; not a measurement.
{"formula": "CrOsO4", "space_group": "Cmmm", "property": "band gap", "method": {"name": "HSE06, without phonons or spin–orbit coupling", "program": "dft", "known_error": "In our tests on 44 magnetic insulators of 3d metals, HSE06 missed the measured gap, mostly an edge of absorption, by 0.7 eV on average, and was usually too wide."}, "notes": ["Whether the gap is direct is judged in the zone of the magnetic cell, which is twice as large as the crystal's primitive cell and folds its bands.", "HSE06 with spin–orbit coupling isn't set up here for magnets.", "Spin–orbit coupling, which is left out, may change this gap.", "An atomic sphere holds only a third to three quarters of a 4d or 5d ion's spin.", "The remaining notes are on the crystal's structure and ground state.", "The magnetic orders were compared without spin–orbit coupling, which is strong on Os, and can change which is lowest.", "r²SCAN+U can choose the wrong magnetic order, or give one to a crystal that really has none."], "caution": "Some of these results are doubtful; see the notes after them.", "structure": {"cell": {"a": 6.269, "b": 6.383, "c": 3.092}, "sites": [["Cr", "2a", 0, 0, 0], ["Os", "2c", 0.5, 0, 0.5], ["O", "4h", 0.1994, 0, 0.5], ["O", "4i", 0, 0.3061, 0]], "relaxed_in": "r²SCAN+U (U = 1 eV on Cr)", "starting_structure": "a calculated one from the Open Quantum Materials Database"}, "values": {"band_gap_eV": 0.64, "gap_type": "indirect", "least_direct_gap_eV": 0.76, "band_gap_with_spin_orbit_eV": null, "sizes_of_the_largest_moments_within_atomic_spheres_μB": {"Cr": 2.43, "Os": 0.49}}, "ground_state": {"method": "r²SCAN+U", "program": "dft", "energy_above_hull_meV_per_atom": 27, "band_gap_eV": 0.0, "band_gap_with_spin_orbit_eV": 0.0, "magnetic_order": "antiferromagnetic"}, "notes_on_the_results": {"notes": ["HSE06 can hold up moments and open a false gap in a compound of a 4d or 5d metal that is really a metal, as many ruthenates and molybdates are.", "The structure was relaxed as a metal's, since r²SCAN+U leaves it no gap.", "The remaining notes are on the crystal's structure and ground state.", "The crystal lies 27 meV per atom above another structure of this formula, one from our own calculations in space group P-42_1m.", "The crystal comes out as a metal with its U, which suits insulators: a U favours moments, and an order of charges or orbitals that would open a gap can be missed."]}, "run_times": {"this_property": ["HSE06 single point with band energies, 3 runs (12 atoms, 108 k-points, spin-polarised): from 17 s (bands at 4 k-points) to 42 s (bands at 10 k-points) on 16 vCPUs, summing to 91 s.", "PBEsol+U single point, 7 runs (12 atoms, 45 k-points, spin-polarised): 3 to 18 s each on 4 vCPUs (Intel Xeon), summing to 77 s.", "PBEsol+U search for the lowest filling of the orbitals (12 atoms, 45 k-points, spin-polarised, light settings): 93 s on 4 vCPUs (Intel Xeon).", "Together these used 36 vCPU-minutes."]}}